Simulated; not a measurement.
{"subject": "cubic SrTiO₃ with Zr on 3.7% of the Ti sites (6.2×10²⁰ cm⁻³)", "series": ["Dopants on 3.7% of the Ti sites of cubic SrTiO₃ (6.2×10²⁰ cm⁻³)", "Zr on Ti in cubic SrTiO₃"], "host": {"name": "cubic SrTiO₃", "space_group": "Pm-3m", "conventional_vectors_ang": {"a": [3.907, 0.0, 0.0], "b": [0.0, 3.907, 0.0], "c": [0.0, 0.0, 3.907]}, "about": "Its lattice was relaxed beforehand in our DFT code, with r²SCAN. It's kept cubic, as at room temperature, though its octahedra would turn at 0 K.", "conduction_edge_at": "Γ", "valence_edge_at": "R"}, "cell": {"about": "One neutral dopant in a periodic cell with the undoped lattice, so the dopants form an ordered array, all of them substitutional, with no pairs, clusters or compensating defects. It doesn't show whether so much can be dissolved, or how much of it would be active in a real sample. In particular, one neutral dopant can't form a negative DX centre by taking another's electron.", "formula": "Sr27Ti26O81Zr", "nearest_dopants_apart_ang": 11.7, "vectors_ang": [[11.72, 0.0, 0.0], [0.0, 11.72, 0.0], [0.0, 0.0, 11.72]]}, "structure": {"method": "r²SCAN in VASP 6.6.1 (our patched build), on a k-mesh of 3×3×3, through Γ, with our own optimiser. PBEsol first relaxed 6 starts with no symmetry in a cell of 80 atoms: the dopant on its site, with its neighbours moved out or in, with a bond broken in either of two ways, and shaken. r²SCAN then relaxed the lowest few there, each with the symmetry that it nearly had, and the best once more with no symmetry and a bond stretched. The lowest, and up to three others that might be lower at this concentration, were then relaxed in this cell. A form with less symmetry is taken only if it's lower by about 0.03 eV. In r²SCAN, a dopant whose valence differs from the replaced atom's began with a moment, and unless one is given lost it, or was lower without it. A hybrid's own relaxation, which wasn't run, might trap a carrier that this leaves free.", "site": "Ti site, beside 6 O", "point_group": "m-3m", "keeps_the_site's_symmetry": true, "dopant's_move_ang": 0.0, "bonds_ang": ["O 2.037", "O 2.037", "O 2.037", "O 2.037", "O 2.037", "O 2.037"], "the_replaced_atom's_bonds_ang": ["O 1.953", "O 1.953", "O 1.953", "O 1.953", "O 1.953", "O 1.953"], "atoms_near_the_dopant_ang": ["Zr 0.000 0.000 0.000", "O -2.037 0.000 0.000", "O 0.000 -2.037 0.000", "O 0.000 0.000 -2.037", "O 0.000 0.000 2.037", "O 0.000 2.037 0.000", "O 2.037 0.000 0.000", "Sr -1.986 -1.986 -1.986", "Sr -1.986 -1.986 1.986", "Sr -1.986 1.986 -1.986", "Sr -1.986 1.986 1.986", "Sr 1.986 -1.986 -1.986", "Sr 1.986 -1.986 1.986", "Sr 1.986 1.986 -1.986", "Sr 1.986 1.986 1.986", "Ti 0.000 0.000 3.935", "Ti 0.000 0.000 -3.935", "Ti 0.000 3.935 0.000", "Ti 0.000 -3.935 0.000", "Ti 3.935 0.000 0.000", "Ti -3.935 0.000 0.000"], "notes": ["Some starts went lower by distorting the host throughout the cell, and those forms weren't taken."]}, "lattice_strain": {"method": "r²SCAN in VASP 6.6.1 (our patched build): the doped cell's stress, less the undoped cell's and corrected for the plane waves' cutoff and the forces left on its atoms, over the host's stiffness. This is the strain that would free the cell, to first order, averaged over the dopant's orientations. It includes the free carriers' own effect. The bands below are at the undoped lattice, and the gap's further change is the undoped host's under this strain, in r²SCAN.", "known_error": "Against measured lattices, for 17 dopants in Si, Ge, diamond, GaAs, GaSb and two oxides, the median error in the strain over the dopants' density was 0.25 Å³, or 9%, with every sign right, which passed our check. In those oxides, Nb's in SrTiO₃ was 1% too large, and Sn's in In₂O₃ 37% too small. It has no layered host.", "mean_linear_strain_percent": 0.235, "linear_strain_over_the_dopants'_density_ang3": 3.79, "gap's_further_change_eV": -0.016}, "bands": {"method": "Each method is a self-consistent run in VASP 6.6.1 (our patched build) on the structure above, with a Gaussian smearing of 0.08 eV and no spin–orbit coupling. Our own script unfolds its orbitals by projecting them on the host's Bloch states. A doped cell's band edge is where most of the weight of the host's edge state has gone, so the dopant's own states may lie in the gap beyond it. Where the dopant splits degenerate states, an edge or valley is the mean of those that fold onto one k-point of the cell. Changes are from the same cell with no dopant, and an edge's own shift is against the mean potential at the cores of the host's atoms beyond the dopant's neighbours. A share on an atom is that of the weight within all the atoms' spheres. Carriers count as free where over half of their orbital (or 35%, if that gives a whole number of them) lies on the host's few states nearest the edge, or nearly all on its nearest dozen, and the edge itself holds some. Two filled orbitals that share one such state evenly count as one. The plane waves reach 430 eV, with the PAW files O_GW, Sr_sv, Ti_sv and Zr_sv. The array folds host states near the conduction edge onto each other, and the dopant's self-consistent potential mixes them. The scattering potential is the root-mean-square matrix element between those that first become nearly level, about 0.04 eV from the edge and 0.54 Å⁻¹ apart, times the cell's volume. Where a second band is nearly level at the same wavevector, the mean includes the element with it too, which may be zero by symmetry. In the Born approximation the rate of scattering between them goes as its square. It isn't a mobility, and says nothing of scattering between other states. It's left out where the dopant mixes them strongly with further levels.", "known_error": "For 11 isovalent dopants in tetrahedral hosts and In₂O₃, HSE06's change of gap, with the lattice free, always had the measured sign, and a median error of 0.02 eV, or 18% (15 to 34% in the meta-GGAs). It missed our check on the differences between one host's dopants. In our tests on F in ZnO and Al in Si, a cutoff of 620 eV with finer grids moved the meta-GGAs' change of gap, Fermi level and mass by at most 1%. For Al in 54 atoms of Si, a finer k-mesh moved HSE06's by 3%, 1% and under 1%. The array's shape matters. For 147 dopants in two shapes of cell, scaled to one concentration, r²SCAN's change of gap differed by a median of 0.012 eV (28% of it), and for one in ten by over 0.04 eV, or more than its own size.", "r²SCAN, a meta-GGA": {"k_mesh": "4×4×4, shifted off Γ", "spin": "It was run without spin.", "outcome": "It gives no free carriers.", "undoped_gap_eV": 2.279, "gap_change_eV": 0.035, "conduction_edge": {"shift_eV": 0.019, "weight_kept_percent": 90, "on_the_dopant_percent": 0.4, "split_between": [{"shift_eV": 0.019, "weight_percent": 90}, {"shift_eV": 0.228, "weight_percent": 9}]}, "valence_edge": {"shift_eV": -0.016, "weight_kept_percent": 100, "on_the_dopant_percent": 0.0}, "gap_between_the_cell's_filled_and_empty_bands_at_the_k_points_run_eV": 2.314, "conduction_band_at_the_level_that_one_electron_for_each_dopant_would_reach": {"slope_over_the_undoped_band's": 1.01, "at_each_pair_of_k_points": [1.0, 1.01, 1.01, 1.01], "with_only_the_seven_nearest_put_down_to_the_array": 1.01, "with_the_array's_own_slowing": 1.0, "weight_kept_percent": 83, "on_the_dopant_percent": 0.3, "on_the_replaced_atom_when_undoped_percent": 3.6}, "scattering_potential_for_electrons_eV_ang3": 43.0}, "TASK, a meta-GGA made for band gaps": {"k_mesh": "4×4×4, shifted off Γ", "spin": "It was run without spin.", "outcome": "It gives no free carriers.", "undoped_gap_eV": 2.708, "gap_change_eV": 0.037, "conduction_edge": {"shift_eV": 0.022, "weight_kept_percent": 88, "on_the_dopant_percent": 0.2, "split_between": [{"shift_eV": 0.022, "weight_percent": 88}, {"shift_eV": 0.221, "weight_percent": 11}]}, "valence_edge": {"shift_eV": -0.015, "weight_kept_percent": 100, "on_the_dopant_percent": 0.0}, "gap_between_the_cell's_filled_and_empty_bands_at_the_k_points_run_eV": 2.74, "conduction_band_at_the_level_that_one_electron_for_each_dopant_would_reach": {"slope_over_the_undoped_band's": 1.02, "at_each_pair_of_k_points": [1.0, 1.04, 1.04, 0.99], "with_only_the_seven_nearest_put_down_to_the_array": 1.02, "with_the_array's_own_slowing": 1.0, "weight_kept_percent": 81, "on_the_dopant_percent": 0.2, "on_the_replaced_atom_when_undoped_percent": 3.6}}, "LAK, a meta-GGA made for gaps and bonding": {"k_mesh": "4×4×4, shifted off Γ", "spin": "It was run without spin.", "outcome": "It gives no free carriers.", "undoped_gap_eV": 2.488, "gap_change_eV": 0.037, "conduction_edge": {"shift_eV": 0.02, "weight_kept_percent": 89, "on_the_dopant_percent": 0.3, "split_between": [{"shift_eV": 0.02, "weight_percent": 89}, {"shift_eV": 0.233, "weight_percent": 10}]}, "valence_edge": {"shift_eV": -0.017, "weight_kept_percent": 100, "on_the_dopant_percent": 0.0}, "gap_between_the_cell's_filled_and_empty_bands_at_the_k_points_run_eV": 2.524, "conduction_band_at_the_level_that_one_electron_for_each_dopant_would_reach": {"slope_over_the_undoped_band's": 1.01, "at_each_pair_of_k_points": [0.99, 1.01, 1.01, 1.01], "with_only_the_seven_nearest_put_down_to_the_array": 1.01, "with_the_array's_own_slowing": 1.0, "weight_kept_percent": 83, "on_the_dopant_percent": 0.2, "on_the_replaced_atom_when_undoped_percent": 3.6}, "scattering_potential_for_electrons_eV_ang3": 44.0}, "no_result": {"HSE06": "It wasn't run in this cell."}, "agreement": "The methods agree on the number of free carriers. At the undoped lattice the gap widens in r²SCAN, TASK and LAK."}, "run_times": ["PBEsol relaxation of a doped cell in VASP, 6 runs (80 atoms): 566 to 2,983 s each on 8 vCPUs (AMD EPYC, Intel Xeon).", "r²SCAN relaxation of a doped cell in VASP (80 atoms): 521 s on 16 vCPUs (AMD EPYC).", "r²SCAN relaxation of a doped cell in VASP, 2 runs (80 to 135 atoms): 1,989 to 3,069 s each on 32 vCPUs (Intel Xeon).", "r²SCAN stress of the doped cell in VASP (135 atoms): 1,006 s on 32 vCPUs (AMD EPYC).", "r²SCAN stress of the undoped cell in VASP (135 atoms): 1,156 s on 32 vCPUs (AMD EPYC).", "r²SCAN bands of the doped cell in VASP (135 atoms): 1,288 s on 32 vCPUs (AMD EPYC).", "r²SCAN bands of the undoped cell in VASP (135 atoms): 1,382 s on 32 vCPUs (AMD EPYC).", "TASK bands of the doped cell in VASP (135 atoms): 2,679 s on 32 vCPUs (AMD EPYC).", "TASK bands of the undoped cell in VASP (135 atoms): 2,376 s on 32 vCPUs (AMD EPYC).", "LAK bands of the doped cell in VASP (135 atoms): 1,456 s on 32 vCPUs (AMD EPYC).", "LAK bands of the undoped cell in VASP (135 atoms): 1,164 s on 32 vCPUs (AMD EPYC)."]}